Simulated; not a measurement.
{"formula": "Ca6Zn5Si", "space_group": "Cmmm", "property": "Bader charges", "method": {"name": "r²SCAN, with Bader's analysis of the density", "program": "our DFT code", "known_error": "In our tests on over 100 crystals, our DFT code's and VASP's mean charges of an element differed by 0.01 e in the median, and by about 0.3 e at most, in perchlorates, where our DFT code's match a calculation with all the electrons."}, "notes": ["Sites are numbered by element in the order of the structure's list, and are given only where an element's atoms differ by 0.05 e or more.", "A Bader charge is not an oxidation state: in a salt it's usually smaller, and in an alloy it also counts how the atoms share the space.", "Our own script averages the atoms' charges, and gives any maximum of the density on a bond between two like atoms of a non-metal or metalloid to those atoms.", "Electrons between the atoms, as in an electride, count as an atom's unless the density has a maximum there."], "structure": {"cell": {"a": 5.133, "b": 15.469, "c": 7.273}, "sites": [["Ca", "4k", 0, 0, 0.2548], ["Ca", "8n", 0, 0.3359, 0.2503], ["Zn", "2b", 0.5, 0, 0], ["Zn", "4i", 0, 0.168, 0], ["Zn", "4j", 0, 0.1732, 0.5], ["Si", "2c", 0.5, 0, 0.5]], "relaxed_in": "r²SCAN", "starting_structure": "a calculated one from the Alexandria database"}, "values": {"mean_charges_e": {"Ca": 1.3, "Zn": -1.18, "Si": -1.91}, "charges_of_unlike_sites_e": {"Zn1": -1.11, "Zn2": -1.28, "Zn3": -1.11}, "mean_basin_volumes_Å3": {"Ca": 15.1, "Zn": 32.0, "Si": 38.3}}, "ground_state": {"method": "r²SCAN", "program": "our DFT code", "energy_above_hull_meV_per_atom": 67, "magnetic_order": "none"}, "run_times": {"this_property": ["Our DFT code, r²SCAN single point with Bader charges (12 atoms, 320 k-points): 14 s on 16 vCPUs (AMD EPYC)."]}}